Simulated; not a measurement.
{"formula": "C3F4", "space_group": "Pbcn", "property": "relaxed structure and formation energy", "method": {"name": "r²SCAN+rVV10", "program": "dft", "known_error": "On crystals of molecules or chains in our tests, it missed measured formation enthalpies by 0.07 eV per atom and volumes by 3% on average; but in 131 F-rich crystals, r²SCAN+rVV10, mostly without a U, made every volume smaller than the measured one, by 6% on average. Its competing phases and elements may have used any of our builds. Put on one zero, their energies agreed within 0.13 meV per atom in nine of ten, but about one magnetic run in fifty ended in another state."}, "notes": ["A learned potential took the relaxation's first steps, and DFT finished it. No distortion of lower symmetry was looked for, except any that an order of spins or orbitals brings, so the crystal may be unstable against one.", "The hull is built from a list of measured and predicted phases of these elements, in the same method. Most of those were relaxed by a learned potential and then loosely by DFT, which in a few left the potential's cell as it was.", "The cohesive energy is relative to free atoms, and not to free molecules.", "A label such as C1 counts that element's sites, in the structure's order.", "The formation energy is relative to graphite and F₂ molecules.", "A real form can lie above another if it is made at high pressure or temperature. DFT can also misrank two forms, as r²SCAN puts rutile above anatase, and hcp Co above bcc.", "In a crystal of molecules, the gap in r²SCAN+rVV10 was typically 35 to 45% narrower than by G₀W₀ in our tests."], "structure": {"cell": {"a": 7.969, "b": 4.954, "c": 8.04}, "sites": [["C", "4c", 0, 0.0842, 0.25], ["C", "8d", 0.0579, 0.346, 0.1927], ["F", "8d", 0.0953, 0.086, 0.8455], ["F", "8d", 0.1574, 0.4776, 0.0929]], "relaxed_in": "r²SCAN+rVV10", "before_relaxation": {"source": "a measured one from the Crystallography Open Database", "space_group": "Pbcn", "cell": {"a": 8.282, "b": 5.14, "c": 8.268}, "sites": [["C", "4c", 0, 0.0872, 0.25], ["C", "8d", 0.0554, 0.3389, 0.195], ["F", "8d", 0.0911, 0.0759, 0.8426], ["F", "8d", 0.1525, 0.4647, 0.0977]]}}, "values": {"formation_energy_eV_per_atom": -0.805, "energy_above_hull_meV_per_atom": 649, "cohesive_energy_eV_per_atom": 4.62, "band_gap_eV": 5.48, "gap_is_direct": false, "least_direct_gap_eV": 5.57, "density_g_per_cm3": 2.34, "volume_Å3_per_atom": 11.34, "magnetic_order": "none", "dimensions_of_bonding": 0, "is_polar": false, "nearest_neighbours_Å": {"C–F": 1.3}, "neighbours": {"C1": "2 F at 1.37 Å and 2 C at 1.45 Å", "C2": "1 F at 1.30 Å and 2 C at 1.30 and 1.45 Å", "F1": "1 C at 1.37 Å", "F2": "1 C at 1.30 Å"}, "lowest_mixture_of_other_formulas": [{"formula": "CF4", "space_group": "C2/c", "share_of_atoms": 0.714, "formation_energy_eV_per_atom": -2.036, "structure_is_from": "the Materials Project"}, {"formula": "C", "share_of_atoms": 0.286}], "energy_above_that_mixture_meV_per_atom": 649}, "measured": ["Measured at 156 K: a = 8.282 Å, b = 5.140 Å and c = 8.268 Å (Journal of the American Chemical Society, 1996; COD 4117100). The relaxed volume is 9.8% smaller. In the measured cell, the relaxed fractional coordinates put every atom within 0.09 Å of its measured place.", "Measured on C3F4 (P21/c): volume 12.88 Å³/atom (100 K, diffraction)."], "notes_on_the_results": {"notes": ["Its volume ends 10% smaller than in the measured structure from which it began. The calculation leaves out thermal and zero-point expansion.", "The strongest bonds, judged by their lengths, form separate C₃F₄ groups, and the shortest contact between those is F–F at 2.82 Å.", "Another structure of this formula, a measured one (COD 7150448) in space group P2_1/c, made of separate C₆F₈ molecules, lies 299 meV per atom below the crystal. That structure has a formation energy of −1.104 eV per atom and 11.8 Å³ per atom, and is listed with 56 atoms in its primitive cell. On its own mesh of k-points, that structure's gap is 3.3 eV in r²SCAN+rVV10.", "No moments survive from a start with parallel spins.", "The band gap is indirect, from the zone-boundary point k = (0, 0.5, 0) to Γ. The least direct gap lies at Γ. Here k is in the reciprocal axes of the conventional cell."]}, "run_times": {"relaxation_and_ground_state": ["The learned potential PET-MAD, first guess at the structure, which DFT may not use (28 atoms): 32 s on 4 vCPUs (AMD EPYC).", "r²SCAN+rVV10 single point (28 atoms, 24 k-points, spin-polarised): 14 s on 4 vCPUs (AMD EPYC).", "r²SCAN+rVV10 relaxation, 3 runs (28 atoms): from 6 s (45 k-points, 2 steps) to 15 s (24 k-points, 11 steps) on 16 vCPUs (AMD EPYC), summing to 34 s.", "r²SCAN+rVV10 single point with band energies, 3 runs (28 atoms, 45 k-points): from 6 s (bands at 7 k-points) to 9 s (bands at 55 k-points) on 16 vCPUs (AMD EPYC), summing to 22 s.", "Together these used 18 vCPU-minutes."]}}